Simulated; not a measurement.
{"fragment": "Al(N(CH3)2)3Br", "formula": "AlC6H18N3Br", "face": "γ-TiAl(110)", "about": "Part of a network of reactions for the thermal atomic layer deposition of TiAl on itself. The slab was cut from the crystal at rev-vdW-DF2's lattice (a = 2.808, c = 4.064 Å), and is 8.4 Å thick, with its lowest 57% of atoms held and Al outermost. Its indices are those of the usual four-atom cell, whose a is √2 times that one. In rev-vdW-DF2 it had the lowest surface energy, by only 1 to 3%, of 8 endings of 5 low-index faces that aren't polar, each in its smallest cell, at chemical potentials midway between those of the film's equilibria with its two neighbouring solids. In rev-vdW-DF2's tests of this slab with Cl, CO and an adatom, a finer k-mesh than the energies' moved an energy of adsorption by up to 0.02 eV (1.3%), a wider cell (where the site was the same) by 0.02 eV (1.4%), and more held layers by 0.09 eV (6.0%), where the percentages are of those energies' mean size. The film is taken to be this form of the crystal, though it may grow in another, or be amorphous. The clean slab has no moment in rev-vdW-DF2, but r²SCAN+rVV10 has a magnetic state that is 5 meV an atom lower, which isn't used.", "method": "Plane-wave PAW DFT. rev-vdW-DF2 made the structures and vibrations, from starts that learned potentials proposed, and r²SCAN+rVV10, optB88-vdW and RPBE are single points on those structures. optB88-vdW is close kin to rev-vdW-DF2, so their agreement shows little, and RPBE has no dispersion, so it binds large fragments too weakly. A star marks what is adsorbed. Each fragment is alone in its cell on a clean face, where a film that grows is crowded and rough. Energies are electronic, with no zero-point energy unless they say so. The slab is Al64Ti48, with its lowest 64 atoms held, in a cell of 1.83 nm² by 27.5 Å, with a dipole correction. Its k-mesh is 2×2 shifted for structures and 2×2 shifted for energies, which are extrapolated from a Gaussian smearing of 0.2 eV. Each energy had a search for lower electronic states. rev-vdW-DF2's also tested for a magnet, and the other methods have spin only where it found one. Free molecules and solids were relaxed in rev-vdW-DF2 too, in cells and meshes of their own, and each method has one cutoff for them and the slab. Atoms count as bonded within 1.22 times the sum of their covalent radii plus 0.1 Å, and hollows of different stacking aren't told apart. Wavenumbers are with the slab held still, so by the reduced mass the stretch of a bond to one of its atoms is too low, by up to about half where that atom is much the lighter.", "search": "The learned potential PET-MAD relaxed 112 starts, which were made by docking it at random sites. It then tried 96 changes to the lowest. Another learned potential relaxed 144 more starts. DFT relaxed 3 of the proposed structures.", "known_errors": ["Against 9 binding energies of H, O and small molecules on Ru, Rh and Ir, derived from measurements, the mean absolute error was 0.33 eV (29% of the mean size) in rev-vdW-DF2, 0.49 (43%) in r²SCAN+rVV10, 0.33 (29%) in optB88-vdW and 0.29 (25%) in RPBE. In rev-vdW-DF2, all of them were too strong. RPBE's error is mostly that of NH₃ and two alkanes, which it binds too weakly or not at all. In rev-vdW-DF2, 7 differences between them of over 0.2 eV (0.61 on average) were 25% off, and 100% had the right sign. So rev-vdW-DF2 missed our pass mark (0.2 eV and 25%, with differences under 50% off and 85% right in sign). Trends between faces are barely tested. No measured case had a halogen, a precursor or a large ligand, or was on Mo or a compound.", "In all 26 whole reactions that were checked against tabulated enthalpies (of metal halides, carbonyls and RuO₄), all four methods put the way from the gaseous precursor to the film too far uphill, by a mean 1.6 to 1.9 eV a molecule (47% to 57% of the mean size). Their spread doesn't show this error, and how it's shared among the steps is unknown.", "A random 75 early fragments were searched again, about three times as hard and from another seed. In rev-vdW-DF2 that found a state over 0.1 eV lower (3% of a mean formation energy) in 6 of them, by at most 0.8 eV. The larger ones among them had had about 50 to 65 starts on PET-MAD, where later ones have 112."], "first_starts_that_became_something_else_on_PET-MAD": {"Al(N(CH3)2)3* + Br*": 14, "Al(N(CH3)2)2Br* + N(CH3)2*": 2}, "formation_energy_eV": {"reaction": "Al(solid) + HBr(g) + 6 CH4(g) + 3 NH3(g) → Al(N(CH3)2)3Br* + 8 H2(g)", "rev-vdW-DF2": 0.83, "r²SCAN+rVV10": 1.33, "optB88-vdW": 0.29, "RPBE": 4.46, "range": "4.17 eV, 241% of their mean size (1.04 eV without RPBE)", "signs": "agree"}, "in_rev-vdW-DF2": {"bonded": "Al to 1 Al; N to 1 Al (×3)", "bonds_to_the_slab_Å": {"Al1–Al(s)": [3.1], "N7–Al(s)": [2.08], "N16–Al(s)": [2.09], "N25–Al(s)": [2.06]}, "own_bonds_Å": {"Al1–Br2": 2.36, "Al1–N7": 1.98, "C3–N7": 1.5, "N7–C8": 1.49, "Al1–N16": 2.01, "C12–N16": 1.5, "N16–C17": 1.5, "Al1–N25": 1.93, "C21–N25": 1.49, "N25–C26": 1.49}, "bader_charge_e": -1.15, "bader_charges_e": {"Al1": 2.35, "Br2": -0.77, "C3": 0.26, "N7": -1.49, "C8": 0.27, "C12": 0.26, "N16": -1.47, "C17": 0.26, "C21": 0.26, "N25": -1.51, "C26": 0.27}, "work_function_eV": {"clean": 4.27, "with_it": 4.02}, "largest_move_of_a_slab_atom_Å": 0.48, "poses_and_their_eV_above_it_on_the_structures_mesh": [["Al to 1 Al; N to 1 Al (×3)", 0.0], ["N to 1 Al (×2)", 0.26]], "structure_Å": "Al1 0.00 0.00 2.73; Br2 -0.02 0.02 5.09; C3 -2.90 -0.32 3.08; H4 -2.96 -1.36 2.74; H5 -3.89 0.14 2.89; H6 -2.70 -0.29 4.16; N7 -1.88 0.45 2.30; C8 -2.11 1.88 2.68; H9 -1.49 2.55 2.07; H10 -1.89 2.04 3.75; H11 -3.16 2.15 2.49; C12 2.82 0.72 3.11; H13 2.62 0.58 4.18; H14 3.61 1.48 2.99; H15 3.21 -0.22 2.69; N16 1.60 1.17 2.37; C17 1.33 2.54 2.91; H18 1.16 2.50 4.00; H19 2.19 3.19 2.69; H20 0.45 2.99 2.43; C21 1.58 -2.34 2.73; H22 2.40 -1.84 2.21; H23 1.68 -2.19 3.82; H24 1.66 -3.43 2.53; N25 0.26 -1.85 2.25; C26 -0.76 -2.79 2.81; H27 -0.43 -3.82 2.61; H28 -1.72 -2.66 2.29; H29 -0.88 -2.64 3.89; Al(s) 0.07 -1.78 0.20; Al(s) -2.20 0.06 0.29; Al(s) 2.08 1.27 0.34"}, "run_times": ["a search for a fragment's poses with the learned potential PET-MAD (141 atoms): 1,278 s on 16 vCPUs (AMD EPYC).", "relaxations with a learned potential, and not DFT (141 atoms): 46 s on one shared H100.", "rev-vdW-DF2 relaxation of a slab, 4 runs (112 to 141 atoms): 58 to 639 s each on 16 vCPUs (AMD EPYC, Intel Xeon).", "rev-vdW-DF2 single point on a slab, with a search for lower electronic states, 3 runs (112 to 141 atoms): 32 to 994 s each on 16 vCPUs (AMD EPYC, Intel Xeon).", "r²SCAN+rVV10 single point on a slab, with a search for lower electronic states, 2 runs (112 to 141 atoms): 96 to 221 s each on 16 vCPUs (AMD EPYC, Intel Xeon).", "optB88-vdW single point on a slab, with a search for lower electronic states, 2 runs (112 to 141 atoms): 53 to 60 s each on 16 vCPUs (AMD EPYC).", "RPBE single point on a slab, with a search for lower electronic states, 2 runs (112 to 141 atoms): 35 to 46 s each on 16 vCPUs (AMD EPYC).", "rev-vdW-DF2 force constants of an adsorbate by finite differences in the DFT code, 5 runs (141 atoms): 938 to 2,769 s each on 16 vCPUs (AMD EPYC, Intel Xeon)."]}